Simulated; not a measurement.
{"material": "amorphous SiO₂/largely crystalline HfO₂ with an oxide layer of 75% Ba and 25% Y", "family": "dipole layers between amorphous silica and largely crystalline hafnia", "design": {"dopant": "Ba", "codopant": "Y", "share": 25}, "added_cations_1e14_per_cm2": {"Ba": 5.44, "Y": 1.81}, "method": "Learned potentials made this structure. NEP89 quenched the two films, and PET-MAD relaxed them, and then, with every mass set to 25 u, melted the middle of the stack at 5000 K, held it at 3200 K for 4.5 ps, cooled it to 1400 K in 9 ps and then to 100 K, and relaxed it. r²SCAN at 500 eV (PAW, Γ point, dipole correction) then relaxed it for up to 12 steps, towards 0.12 eV/Å. Atoms tagged 0 stayed where the potentials put them, and those tagged 2 moved as one body. The undoped stacks' and crystalline oxides' values were calculated beforehand in the DFT code, with the same PAW files. A threshold shift is the vacuum step of a blank, which is the same stack with a layer of HfO₂, less this stack's.", "check_against_measurements": "This method missed its check: for six elements, differences between mean shifts were 0.32 V off, where 0.25 was allowed and predicting no change gives 0.44. That supports a large change's direction, and not its size. The other quantities are unchecked. No measured shift was compared for Ba. Measured with Y alone, in other stacks: −0.14 V for 0.1 nm of its oxide, and −0.22 V for 0.7 nm (Zheng et al., IEEE Transactions on Electron Devices, 2022).", "limits": "There is no silicon channel, gate metal or fixed charge, and the layer was put at the interface by hand. The potentials have no explicit long-range electrostatics. PET-MAD's energies favour large dipoles more than r²SCAN's do, so it probably exaggerates differences between layers. The slab's free faces can set its gap. The melt's height is fixed by an assumed volume for each oxide, which the added thickness mostly repeats.", "note": "This is one small glass. Its step scatters from glass to glass by 0.6 to 1.2 V, depending on the layer, so only the mean of many is a prediction. A state's shares are as the DFT code divides it among the atoms, and another division would give other shares.", "zero_of_the_shifts": "The blank only adds HfO₂ to HfO₂, which should shift nothing, yet its vacuum step lies 0.26 ± 0.05 V from that of the stack with no layer, for an unknown cause. So the zero of these shifts is unsure by about that much, and those from the blank were mostly more negative than the measured ones.", "threshold_shift_of_all_cells_V": {"mean": -1.22, "standard_error": 0.086, "cells": 128, "mean_from_the_stack_with_no_layer": -0.955}, "r2SCAN": {"vacuum_step_hafnia_less_silica_eV": -0.889, "slab_gap_eV": 4.143, "highest_filled_state_shares": {"O": 0.92, "Si": 0.0, "Hf": 0.0, "Ba": 0.03, "Y": 0.04}, "lowest_empty_state_shares": {"O": 0.4, "Si": 0.0, "Hf": 0.59, "Ba": 0.0, "Y": 0.0}, "threshold_shift_V": -0.771, "largest_force_left_eV_per_angstrom": 0.095, "dopants": {"Ba": {"effective_coordination_number": 5.59, "oxygen_bond_angstrom": 2.681, "share_of_its_oxygens_on_Si": 0.3, "share_of_its_oxygens_on_Hf": 0.73}, "Y": {"effective_coordination_number": 4.17, "oxygen_bond_angstrom": 2.228, "share_of_its_oxygens_on_Si": 0.0, "share_of_its_oxygens_on_Hf": 0.71}}, "Si_O_Si_bridges": 45, "oxygens_on_one_Si": 6, "O_O_bonds": 0}, "structure_from_the_learned_potentials": {"cell_angstrom": [10.5, 10.5, 30.0], "elements": "O O O O O O Si O O O O Si O Si O O O O O O Si Si O O O Si O O Si Si O O Si O O O Si Si O O O Si O Si O Si O O O O O Si Si Si O O Si Si O Si O Si O Si O O O Si O O O Si O Hf Hf O O Hf O Hf Hf O O Hf O O Hf O O O O O Hf Hf Hf O O O O O O Hf O Hf O O O Hf O Hf O Hf Hf Hf O O Hf O O O O O O Hf O O O O O O O O Hf O O O Hf Hf O O Hf Hf O O Ba O O O O Ba O Y O Ba Y O Ba O Ba Ba O", "tags": "01110010100100101010101110010100001011001011010001100111001001001101110112221122112222222111111122212222122211122111112121111222112112212122211111111111111111111", "positions_angstrom": [[5.513, 0.102, 5.741], [9.657, 0.561, 9.955], [9.987, 8.727, 11.144], [6.22, 6.998, 10.538], [1.048, 9.253, 6.504], [4.401, 6.578, 8.629], [4.34, 3.748, 9.884], [0.268, 1.223, 5.699], [6.133, 1.073, 12.704], [9.171, 1.807, 7.686], [7.974, 6.078, 5.571], [5.983, 2.727, 12.356], [6.774, 4.021, 6.55], [9.333, 6.546, 8.313], [8.305, 10.404, 12.127], [2.059, 8.61, 8.818], [8.098, 7.121, 12.26], [5.366, 3.629, 8.631], [9.359, 6.552, 9.924], [2.837, 3.448, 9.191], [5.15, 7.664, 9.532], [8.251, 4.642, 6.35], [4.042, 5.152, 10.69], [10.492, 6.346, 12.39], [5.496, 3.01, 13.9], [6.03, 10.327, 8.755], [4.247, 4.987, 6.587], [6.412, 0.153, 10.268], [10.263, 1.562, 8.838], [2.521, 8.461, 10.371], [8.074, 7.434, 7.758], [4.642, 2.486, 6.332], [9.298, 1.867, 6.065], [9.106, 3.44, 5.628], [0.25, 0.525, 12.388], [2.879, 0.58, 6.24], [6.743, 10.384, 11.82], [2.696, 5.599, 11.495], [4.71, 0.629, 8.214], [7.489, 8.835, 5.644], [2.672, 0.821, 13.505], [4.408, 0.924, 6.624], [2.114, 6.972, 10.89], [1.873, 0.553, 12.167], [7.22, 0.104, 7.701], [4.294, 6.373, 14.082], [5.75, 8.758, 8.517], [9.016, 5.047, 7.739], [2.831, 7.26, 6.683], [2.117, 1.766, 11.094], [2.123, 9.657, 11.353], [1.318, 0.357, 6.62], [1.547, 7.996, 7.41], [1.691, 3.092, 10.3], [3.176, 5.717, 13.063], [1.664, 4.324, 11.4], [7.268, 7.373, 6.325], [4.265, 6.544, 7.007], [6.181, 8.968, 12.351], [5.257, 3.793, 7.018], [1.049, 0.831, 8.157], [6.526, 7.41, 12.066], [5.643, 7.14, 6.364], [7.098, 10.354, 6.089], [4.875, 2.819, 11.126], [4.133, 8.48, 10.468], [0.276, 7.023, 7.693], [9.719, 10.302, 11.382], [2.08, 5.039, 16.556], [0.258, 2.924, 9.58], [8.124, 0.929, 5.427], [9.575, 7.18, 11.426], [2.112, 4.997, 20.905], [0.35, 1.887, 24.142], [0.351, 7.142, 24.14], [5.604, 3.04, 24.564], [0.673, 9.503, 15.472], [3.972, 5.727, 20.452], [9.105, 8.291, 24.565], [9.102, 9.727, 23.036], [0.2, 5.68, 20.356], [8.471, 1.469, 19.032], [2.096, 8.289, 24.566], [7.35, 7.143, 24.145], [7.35, 0.637, 22.556], [3.85, 0.637, 22.553], [2.101, 4.476, 23.043], [5.601, 8.291, 24.573], [9.101, 5.849, 24.514], [3.464, 7.549, 19.824], [5.86, 6.92, 20.288], [8.634, 1.589, 15.349], [5.38, 3.207, 18.231], [6.69, 1.592, 15.081], [7.299, 5.478, 20.344], [2.228, 10.06, 20.858], [7.354, 3.364, 22.749], [3.851, 5.889, 22.558], [0.354, 5.88, 22.561], [6.909, 4.524, 18.663], [0.352, 3.354, 22.751], [3.85, 7.14, 24.145], [5.598, 0.599, 24.51], [2.1, 9.724, 23.035], [5.519, 4.475, 20.949], [0.351, 8.604, 22.742], [2.104, 5.847, 24.515], [5.602, 4.48, 23.039], [3.788, 2.691, 17.035], [3.836, 0.8, 20.363], [9.249, 6.046, 15.582], [5.6, 9.728, 23.041], [9.105, 4.478, 23.042], [7.315, 0.486, 20.214], [5.474, 9.931, 20.884], [2.205, 7.812, 17.339], [2.02, 8.883, 19.161], [8.988, 9.878, 20.857], [2.099, 3.036, 24.571], [3.99, 4.943, 18.509], [3.851, 3.362, 22.754], [2.769, 2.304, 19.604], [0.486, 4.426, 18.87], [5.315, 8.519, 19.238], [3.641, 7.576, 14.935], [9.1, 0.597, 24.509], [3.852, 8.611, 22.756], [0.35, 0.63, 22.557], [7.207, 9.326, 18.99], [8.76, 6.73, 19.639], [7.35, 5.89, 22.561], [6.016, 10.369, 15.51], [9.276, 8.653, 19.205], [9.101, 3.039, 24.568], [5.599, 5.849, 24.513], [3.806, 9.985, 18.749], [7.351, 1.893, 24.138], [2.104, 3.452, 17.918], [7.35, 8.611, 22.754], [2.1, 0.594, 24.507], [3.85, 1.889, 24.139], [3.595, 6.371, 16.877], [0.386, 9.979, 18.644], [0.577, 7.596, 19.797], [0.202, 1.701, 20.267], [5.172, 7.589, 17.47], [7.359, 3.423, 12.061], [6.483, 2.706, 16.702], [4.617, 5.381, 15.326], [8.935, 3.854, 17.181], [5.612, 1.734, 19.614], [0.298, 7.473, 16.058], [0.84, 2.188, 17.088], [7.095, 7.949, 15.774], [10.068, 0.351, 16.606], [9.094, 4.525, 20.952], [3.335, 10.014, 15.67], [5.681, 6.654, 13.242], [9.158, 4.544, 13.36], [3.044, 3.26, 14.54], [9.202, 8.609, 17.186]]}, "structure_after_r2SCAN": {"cell_angstrom": [10.5, 10.5, 30.0], "elements": "O O O O O O Si O O O O Si O Si O O O O O O Si Si O O O Si O O Si Si O O Si O O O Si Si O O O Si O Si O Si O O O O O Si Si Si O O Si Si O Si O Si O Si O O O Si O O O Si O Hf Hf O O Hf O Hf Hf O O Hf O O Hf O O O O O Hf Hf Hf O O O O O O Hf O Hf O O O Hf O Hf O Hf Hf Hf O O Hf O O O O O O Hf O O O O O O O O Hf O O O Hf Hf O O Hf Hf O O Ba O O O O Ba O Y O Ba Y O Ba O Ba Ba O", "tags": "01110010100100101010101110010100001011001011010001100111001001001101110112221122112222222111111122212222122211122111112121111222112112212122211111111111111111111", "positions_angstrom": [[5.513, 0.102, 5.741], [9.649, 0.56, 9.943], [9.872, 8.743, 11.173], [6.204, 7.001, 10.516], [1.048, 9.253, 6.504], [4.401, 6.578, 8.629], [4.318, 3.746, 9.856], [0.268, 1.223, 5.699], [6.026, 1.095, 12.663], [9.171, 1.807, 7.686], [7.974, 6.078, 5.571], [5.839, 2.747, 12.291], [6.774, 4.021, 6.55], [9.333, 6.546, 8.313], [8.264, 10.53, 12.126], [2.059, 8.61, 8.818], [8.036, 7.065, 12.249], [5.366, 3.629, 8.631], [9.373, 6.552, 9.935], [2.837, 3.448, 9.191], [5.133, 7.672, 9.529], [8.251, 4.642, 6.35], [4.019, 5.152, 10.647], [10.435, 6.403, 12.484], [5.256, 3.049, 13.781], [6.03, 10.327, 8.755], [4.247, 4.987, 6.587], [6.4, 0.173, 10.258], [10.263, 1.562, 8.838], [2.492, 8.441, 10.362], [8.074, 7.434, 7.758], [4.642, 2.486, 6.332], [9.298, 1.867, 6.065], [9.106, 3.44, 5.628], [0.216, 0.551, 12.365], [2.879, 0.58, 6.24], [6.71, 10.42, 11.814], [2.637, 5.583, 11.394], [4.71, 0.629, 8.214], [7.489, 8.835, 5.644], [2.641, 0.841, 13.42], [4.408, 0.924, 6.624], [2.033, 6.946, 10.802], [1.83, 0.538, 12.106], [7.22, 0.104, 7.701], [4.118, 6.407, 13.968], [5.75, 8.758, 8.517], [9.016, 5.047, 7.739], [2.831, 7.26, 6.683], [2.055, 1.725, 11.007], [2.052, 9.619, 11.336], [1.318, 0.357, 6.62], [1.547, 7.996, 7.41], [1.667, 3.076, 10.251], [3.068, 5.692, 12.949], [1.609, 4.309, 11.336], [7.268, 7.373, 6.325], [4.265, 6.544, 7.007], [6.202, 8.981, 12.326], [5.257, 3.793, 7.018], [1.049, 0.831, 8.157], [6.479, 7.409, 12.048], [5.643, 7.14, 6.364], [7.098, 10.354, 6.089], [4.749, 2.755, 11.062], [4.103, 8.452, 10.486], [0.276, 7.023, 7.693], [9.667, 10.326, 11.384], [1.572, 5.123, 16.112], [0.232, 2.947, 9.534], [8.124, 0.929, 5.427], [9.525, 7.18, 11.458], [1.469, 5.089, 20.576], [-0.3, 1.981, 23.797], [-0.299, 7.236, 23.795], [4.953, 3.134, 24.218], [0.31, 9.48, 15.081], [3.331, 5.834, 20.138], [8.454, 8.385, 24.22], [8.452, 9.821, 22.691], [-0.427, 5.778, 20.007], [7.8, 1.765, 18.923], [1.446, 8.383, 24.221], [6.7, 7.237, 23.8], [6.7, 0.732, 22.21], [3.2, 0.731, 22.208], [1.451, 4.57, 22.698], [4.951, 8.385, 24.228], [8.451, 5.943, 24.168], [2.849, 7.663, 19.542], [5.235, 7.03, 20.015], [8.208, 1.637, 15.151], [4.795, 3.294, 17.991], [6.276, 1.536, 14.965], [6.67, 5.596, 20.001], [1.588, 10.151, 20.515], [6.704, 3.458, 22.404], [3.201, 5.983, 22.213], [-0.296, 5.974, 22.216], [6.253, 4.704, 18.293], [-0.298, 3.448, 22.406], [3.2, 7.234, 23.8], [4.948, 0.694, 24.165], [1.45, 9.818, 22.69], [4.886, 4.566, 20.591], [-0.299, 8.698, 22.397], [1.454, 5.941, 24.17], [4.952, 4.574, 22.694], [3.247, 2.805, 16.744], [3.2, 0.897, 20.035], [8.771, 6.005, 15.346], [4.95, 9.822, 22.696], [8.454, 4.572, 22.697], [6.696, 0.592, 19.931], [4.844, 10.03, 20.566], [1.654, 7.85, 17.032], [1.409, 8.957, 18.833], [8.374, 9.966, 20.51], [1.449, 3.13, 24.226], [3.34, 5.042, 18.212], [3.201, 3.456, 22.409], [2.152, 2.399, 19.252], [-0.073, 4.567, 18.495], [4.718, 8.629, 18.974], [3.356, 7.619, 14.688], [8.45, 0.691, 24.164], [3.202, 8.705, 22.411], [-0.3, 0.724, 22.212], [6.619, 9.448, 18.635], [8.121, 6.841, 19.261], [6.7, 5.984, 22.216], [5.667, 10.277, 15.348], [8.684, 8.753, 18.836], [8.451, 3.133, 24.223], [4.949, 5.943, 24.168], [3.193, 10.078, 18.427], [6.701, 1.988, 23.793], [1.519, 3.551, 17.554], [6.7, 8.705, 22.409], [1.449, 0.689, 24.162], [3.2, 1.984, 23.794], [3.08, 6.43, 16.617], [-0.2, 10.101, 18.307], [-0.047, 7.696, 19.469], [-0.39, 1.778, 19.934], [4.581, 7.696, 17.236], [7.18, 3.481, 11.957], [5.95, 2.601, 16.589], [4.368, 5.446, 15.245], [8.331, 3.824, 16.99], [4.97, 1.82, 19.361], [-0.129, 7.434, 15.605], [0.302, 2.255, 16.741], [6.64, 7.816, 15.708], [9.692, 0.316, 16.186], [8.462, 4.641, 20.591], [3.017, 10.006, 15.584], [5.538, 6.691, 13.174], [9.016, 4.461, 13.289], [2.762, 3.323, 14.273], [8.778, 8.65, 16.812]]}, "run_times": ["melt and quench of 2 cells with the learned potential PET-MAD, 64 runs (161 atoms): 1,936 to 6,638 s each on 4 vCPUs (AMD EPYC, Intel Xeon).", "r²SCAN relaxation, 128 runs (161 atoms): 107 to 960 s each on 16 vCPUs (AMD EPYC, Intel Xeon).", "HSE06 single point, 4 runs (161 atoms): 423 to 945 s each on 16 vCPUs (AMD EPYC, Intel Xeon)."]}